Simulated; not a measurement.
{"formula": "Ca", "space_group": "Fm-3m", "property": "sound speeds, the Debye temperature, and rough estimates of the thermal conductivity", "method": {"name": "Christoffel's equation for sound, starting from the crystal as relaxed in LDA", "program": "dft", "run_in": "LDA", "by_quantity": ["Debye temperature, longitudinal speed of sound, transverse speed of sound: LDA, from the elastic constants"], "in_general": "The elastic constants, from strained cells in the ground state's own method, give the speeds and the Debye temperature. Cahill's model gives the conductivity of a glass, and Slack's formula a rough one for the crystal, with no scattering calculated and the anharmonicity guessed from Poisson's ratio. In our test on 51 measured crystals, with r²SCAN's elastic constants, Slack's was typically off by a factor of 2.6, either way. The ground state's own program gives the stresses. Our own scripts fit the elastic constants to them, and apply the published formulas."}, "values": {"longitudinal_sound_speed_of_a_polycrystal_in_km/s": 4.04, "shear_sound_speed_of_a_polycrystal_in_km/s": 2.0, "Debye_mean_of_the_sound_speeds_in_km/s": 2.19, "highest_sound_speed_in_any_direction_in_km/s": 4.45, "lowest_sound_speed_in_any_direction_in_km/s": 1.37, "acoustic_impedance_of_a_polycrystal_in_MRayl": 7.1, "Debye_temperature_from_the_elastic_constants_in_K": 194, "least_lattice_thermal_conductivity_at_300_K_by_Cahill's_model_in_W/(m_K)": 0.38, "lattice_thermal_conductivity_at_300_K_by_Slack's_formula_in_W/(m_K)": null}, "structure": {"cell": {"a": 5.336}, "sites": [["Ca", "4a", 0, 0, 0]], "relaxed_in": "LDA", "starting_structure": "a measured one from the Crystallography Open Database"}, "notes_on_the_results": {"notes": ["Sound, from the elastic constants by the DFT code's LDA: in a polycrystal 4.04 km/s lengthwise and 2.00 in shear, from a bulk modulus of 19.3 GPa, a shear modulus of 7.0 GPa and a density of 1.75 g/cm³. Its acoustic impedance is 7.1 MRayl.", "The three waves' speeds in km/s are 3.67, 2.57 and 2.57 along a. Over all directions they range from 1.37 to 4.45.", "Debye temperature: 194 K, from a mean speed of 2.19 km/s, which is over the single crystal's directions and weights the slowest waves most.", "Cahill's model gives 0.38 W/(m K) at 300 K for the conductivity that its lattice would have as a glass, which is roughly the least that it could have.", "In LDA it is a metal, whose electrons carry and scatter heat, so Slack's estimate is left out."]}, "run_times": {"this_calculation": ["LDA relaxation in a fixed cell for the elastic constants, 2 runs (1 atom, 22×22×22 k-mesh, 1 step): 4 s each on 4 vCPUs (AMD EPYC)."]}}